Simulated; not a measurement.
{"formula": "CsTc(SO4)2", "space_group": "P-3", "property": "electric field gradients and quadrupole couplings", "method": {"name": "r²SCAN", "program": "dft", "known_error": "In our tests on 74 crystals, none a known magnet or with a U, 83 quadrupole couplings lay typically 10% from the measured ones, but small ones can be far off, and in four salts with nearly degenerate d orbitals Fe's Mössbauer splittings were mostly 1.6 to 3 times too large."}, "notes": ["The gradients are for atoms at rest. Vzz is the tensor's principal value of largest size. A coupling is the size of eQVzz/h, for the isotope's tabulated quadrupole moment Q (Stone, IAEA, INDC(NDS)-0833, 2021). A site's number counts its element's sites in the structure's order.", "The gradients are those of the magnetic state, whose order, uneven filling of the orbitals or slight distortion can give a site a gradient or an asymmetry that the structure's symmetry forbids. Where it makes a site's atoms differ, the largest is given. An NQR line leaves out the hyperfine field of that order, which would split it.", "The remaining notes are on the crystal's structure and ground state.", "r²SCAN can choose the wrong magnetic order, or give one to a crystal that really has none."], "caution": "The crystal's structure or ground state is in some doubt; see the notes after the results.", "structure": {"cell": {"a": 4.876, "c": 8.997}, "sites": [["Cs", "1a", 0, 0, 0], ["Tc", "1b", 0, 0, 0.5], ["S", "2d", "1/3", "2/3", 0.3065], ["O", "2d", "1/3", "2/3", 0.1451], ["O", "6g", 0.061, 0.3644, 0.3615]], "relaxed_in": "r²SCAN", "starting_structure": "a calculated one, made by putting other elements into a structure from the Materials Project or the Crystallography Open Database and relaxing it with the learned potential PET-OMat"}, "values": {"sites": {"Cs": {"Vzz_1e21_V_per_m2": 4.9, "asymmetry": 0.09, "isotope": "133Cs", "quadrupole_coupling_size_MHz": 0.406, "highest_NQR_line_MHz": 0.087}, "Tc": {"Vzz_1e21_V_per_m2": 20.0, "asymmetry": 0.01, "isotope": "99Tc", "quadrupole_coupling_size_MHz": 62.4, "highest_NQR_line_MHz": 10.4}, "S": {"Vzz_1e21_V_per_m2": -3.02, "asymmetry": 0.35, "isotope": "33S", "quadrupole_coupling_size_MHz": 5.06, "highest_NQR_line_MHz": 2.58}, "O1": {"Vzz_1e21_V_per_m2": 12.9, "asymmetry": 0.01, "Vzz_axis": "along c (towards a neighbouring S)", "isotope": "17O", "quadrupole_coupling_size_MHz": 7.99, "highest_NQR_line_MHz": 2.4}, "O2": {"Vzz_1e21_V_per_m2": 14.8, "asymmetry": 0.25, "Vzz_axis": "towards a neighbouring S", "isotope": "17O", "quadrupole_coupling_size_MHz": 9.18, "highest_NQR_line_MHz": 2.72}}}, "ground_state": {"method": "r²SCAN", "program": "dft", "energy_above_hull_meV_per_atom": 21, "magnetic_order": "ferromagnetic", "kind_of_order_is_decided_in_this_method": false}, "notes_on_the_results": {"notes": ["By Löwdin's projections, O1's p orbital along the axis of Vzz holds 1.44 electrons, and the two across it 1.75 each on average; O2's p orbital along the axis of Vzz holds 1.43 electrons, and the two across it 1.78 each on average. These counts move charge from anions to cations, so they compare only between sites with like neighbours, and to about 0.03 electron. In our tests such counts followed large changes of a gradient, but not always those of about 10%.", "The remaining notes are on the crystal's structure and ground state.", "The magnetic order is undecided, since the lowest states are too close to rank with confidence.", "A distortion to a lower symmetry strains the crystal by up to 0.6% and shifts atoms by up to 0.09 Å, which is averaged out in the structure that is given.", "Without a U, the gap in r²SCAN of a compound with moments on an open d shell can be several times too narrow."]}, "run_times": {"this_property": ["r²SCAN single point with electric field gradients (12 atoms, 240 k-points, spin-polarised): 48 s on 16 vCPUs (Intel Xeon).", "r²SCAN single point (12 atoms, 240 k-points, spin-polarised): 51 s on 16 vCPUs (Intel Xeon).", "Together these used 26 vCPU-minutes."]}}